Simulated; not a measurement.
{"formula": "SrCrCmZrO6", "space_group": "R3m", "property": "refractive index and optical absorption", "method": {"name": "r²SCAN+U by independent particles, moved to HSE06's gap, without excitons, local fields, phonons or spin–orbit coupling", "program": "dft", "known_error": "We have no test on magnets, and in our tests on 54 other crystals with direct gaps over 1.2 eV, it missed the refractive index measured below the gap by 3% on average."}, "notes": ["In a magnet one shift for all transitions is crude, and those within an ion's own shell, which colour many such crystals, are missing. If p, d or f levels of Cm form a band edge, spin–orbit coupling mixes them, which can brighten a weak or forbidden transition, though not one that parity forbids. r²SCAN+U misplaces the f levels of Cm, so the transitions from or to them are unreliable.", "Spin–orbit coupling, which is left out, narrows the band gap by an estimated 0.19 eV, and may move the onsets by as much.", "The onsets share the error of HSE06's gap. We have no test on such magnets, and in our tests on four magnetic dioxides of actinides HSE06 missed the measured gap by 0.3 eV on average.", "The remaining notes are on the crystal's structure and ground state.", "Nearly all the compounds of Cm from which the hull is built are copies of like elements' compounds, so a missing competing phase is likelier than usual.", "In our tests on oxides, the gap in r²SCAN with a U missed measured ones by 0.5 eV on average, and was about as often too wide as too narrow.", "With spin–orbit coupling a gap in r²SCAN+U is usually too narrow, so it needn't be nearer the real one than the gap without.", "r²SCAN+U can choose the wrong magnetic order, or give one to a crystal that really has none."], "structure": {"cell": {"a": 5.608, "c": 14.257}, "sites": [["Sr", "3a", 0, 0, 0], ["Cr", "3a", 0, 0, 0.2401], ["Cm", "3a", 0, 0, 0.5231], ["Zr", "3a", 0, 0, 0.7467], ["O", "9b", 0.1711, 0.8289, 0.314], ["O", "9b", 0.1723, 0.8277, 0.8248]], "relaxed_in": "r²SCAN+U (U = 1 eV on Cr)", "starting_structure": "a guess, made by putting other elements into another crystal's structure, with its cell estimated from like compounds, by learned potentials and a fit to DFT's volumes"}, "values": {"refractive_index_at_long_wavelengths": 2.05, "electronic_permittivity": 4.2, "refractive_index_at_589_nm": 2.09, "refractive_index_at_589_nm_by_polarisation": {"across c": 2.08, "along c": 2.1}, "birefringence_at_long_wavelengths": 0.022, "birefringence_at_589_nm": 0.022, "abbe_number": 42, "onset_of_direct_absorption_at_1_per_μm_eV": 4.87, "onset_above_band_gap_eV": 0.38, "onset_of_direct_absorption_at_10_per_μm_eV": 6.01, "direct_absorption_at_589_nm_per_μm": 0, "efficiency_of_an_ideal_solar_cell_0.5_μm_thick_by_direct_absorption_percent": 0.0}, "ground_state": {"method": "r²SCAN+U", "program": "dft", "energy_above_hull_meV_per_atom": 117, "magnetic_order": "antiferromagnetic"}, "notes_on_the_results": {"notes": ["Every transition is moved up by 2.05 eV, which makes the least direct gap 4.73 eV, as in HSE06. The band gap in HSE06 is 4.49 eV, and without phonons nothing is absorbed between the two.", "The transition across r²SCAN+U's least direct gap is forbidden or nearly so: its Kane energy 2|p|²/m is under 0.01 eV. The first transition at that point whose mean Kane energy is 1 eV or more lies 2.96 eV higher.", "The polarisations' onsets lie close together: their spread, from where one reaches 1 per μm to where all do, is 0.06 eV.", "Up to 12 eV, the mean ε₂, smoothed by 0.1 eV, has peaks of 0.65 at 5.1 eV and 7.1 at 8.6 eV.", "The remaining notes are on the crystal's structure and ground state.", "The crystal's relaxation began in space group F-43m with 10 atoms in the primitive cell, and didn't keep that symmetry."]}, "run_times": {"this_property": ["HSE06 single point (20 atoms, 32 k-points, spin-polarised): 1.8 min on 16 vCPUs (Intel Xeon).", "r²SCAN+U single point with independent-particle optics, 2 runs (20 atoms, 256 k-points, spin-polarised): 43 s (1 k-point for the optics, 85 empty bands) and 9.5 min (112 empty bands, k·p interpolation between the k-points) on 16 vCPUs (AMD EPYC).", "Together these used 3.2 vCPU-hours."]}}